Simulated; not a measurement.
{"step": "NHCH2CH2N* → NCH2CH2N* + H*", "face": "NiAl(110)", "about": "Part of a network of reactions for the thermal atomic layer deposition of NiAl on itself. The slab was cut from the crystal at rev-vdW-DF2's lattice (a = 2.881 Å), and is 6.2 Å thick, with its lowest 50% of atoms held and Al and Ni outermost. In rev-vdW-DF2 it had the lowest surface energy of 8 endings of 5 low-index faces that aren't polar, each in its smallest cell, at chemical potentials midway between those of the film's equilibria with its two neighbouring solids. In rev-vdW-DF2's tests of this slab with Cl, CO and an adatom, a finer k-mesh than the energies' moved an energy of adsorption by up to 0.02 eV (1.2%), a wider cell (where the site was the same) by 0.01 eV (1.1%), and more held layers by 0.04 eV (2.9%), where the percentages are of those energies' mean size.", "method": "Plane-wave PAW DFT in our DFT code. rev-vdW-DF2 made the structures and vibrations, from starts that learned potentials proposed, and r²SCAN+rVV10, optB88-vdW and RPBE are single points on those structures. optB88-vdW is close kin to rev-vdW-DF2, so their agreement shows little, and RPBE has no dispersion, so it binds large fragments too weakly. A star marks what is adsorbed. Each fragment is alone in its cell on a clean face, where a film that grows is crowded and rough. Energies are electronic, with no zero-point energy unless they say so. The slab is Al32Ni32, with its lowest 32 atoms held, in a cell of 0.94 nm² by 22.5 Å, with a dipole correction. Its k-mesh is 2×2 shifted for structures and 3×3 for energies, which are extrapolated from a Gaussian smearing of 0.2 eV. Each energy had a search for lower electronic states. rev-vdW-DF2's also tested for a magnet, and the other methods have spin only where it found one. Wavenumbers are with the slab held still, so by the reduced mass the stretch of a bond to one of its atoms is too low, by up to about half where that atom is much the lighter. Reactants and products are each at their lowest found, and apart, from runs that aren't among those timed here. Atoms count as bonded within 1.22 times the sum of their covalent radii plus 0.1 Å, and hollows of different stacking aren't told apart.", "search": "The learned potential PET-MAD began 18 scans and 40 guesses with the bonds half made, and refined the lowest, which it also tried at 24 other places. Another learned potential climbed from 32 copies of the lowest tops. DFT tried 3 of the lowest paths, and a lower one may exist. Moves between sites and conformers are taken to be faster than the step. One calculator jumped between all these structures, which is the likely cause of any warning on its trajectory's energy.", "known_errors": ["Against 15 barriers of small molecules on Ru, Rh, Ir and NiAl, derived from measurements (three are those of functionals that match molecular beams, one of them RPBE), the mean absolute error was 0.41 eV (46% of the mean size) in rev-vdW-DF2, 0.50 (55%) in r²SCAN+rVV10, 0.35 (39%) in optB88-vdW and 0.16 (18%) in RPBE. On average rev-vdW-DF2 put the 7 from the gas 0.56 eV (77%) too low, the 5 splittings on the surface 0.29 eV (31%) too low and the 3 recombinations 0.28 eV (22%) too high. In rev-vdW-DF2, 29 differences between them of over 0.2 eV (0.87 on average) were 58% off, and 86% had the right sign. So rev-vdW-DF2 missed our pass mark (0.2 eV and 25%, with differences under 50% off and 85% right in sign). RPBE met it. Trends between faces are barely tested. No measured case had a halogen, a precursor or a large ligand, or was on Mo or a silicide.", "A random 162 steps were searched again on PET-MAD alone, about three times as hard and from another seed. In rev-vdW-DF2 its top was over 0.1 eV lower (about 14% of a typical barrier) in 24, and that much higher in 11. Only 10 of the lower ones were converged saddles that lead to the products, and those were at most 0.5 eV lower.", "As a test of the program alone, VASP made r²SCAN+rVV10 single points on the same structures for 1099 steps of smaller fragments without spin. Its barriers differed from our DFT code's by a mean 0.004 eV (0.6% of their mean size), and by at most 0.03."], "outcome": "The top is a saddle that was converged on DFT's forces, with a negative curvature along its mode. DFT relaxations from its two sides gave the structures before and after it. Those could stop at 0.05 eV/Å, so either may be a shelf and no true minimum.", "top_above_the_reactants_eV": {"rev-vdW-DF2": 1.02, "r²SCAN+rVV10": 1.06, "optB88-vdW": 1.06, "RPBE": 1.09, "range": "0.07 eV, 7% of their mean size (0.04 eV without RPBE)"}, "reaction_energy_eV": {"rev-vdW-DF2": -0.05, "r²SCAN+rVV10": -0.11, "optB88-vdW": -0.05, "RPBE": 0.05, "range": "0.16 eV, of values near zero (0.06 eV without RPBE)", "signs": "differ, but only by RPBE's"}, "rates": {"about": "By transition-state theory, at kT/h over the highest in free energy of the top and the two sides, with no tunnelling, diffusion or count of equivalent paths. Where two fragments meet, a constant is per site, and is to be multiplied by both coverages. The adsorbate's atoms vibrate harmonically on a rigid slab, with imaginary modes and those under 50 cm⁻¹ raised to that, which understates the entropy of what is loosely bound.", "°C": [200, 300, 400], "forward": {"rev-vdW-DF2_zero_point_change_to_the_top_eV": -0.21, "rev-vdW-DF2_prefactor_over_the_top_at_300_°C_per_s": "1.0e+13", "log10_rate_constant_per_s": {"rev-vdW-DF2": [4.4, 5.9, 7.1], "r²SCAN+rVV10": [4.0, 5.6, 6.8], "optB88-vdW": [3.9, 5.6, 6.8], "RPBE": [3.6, 5.3, 6.5], "range": [0.8, 0.6, 0.6], "range_without_RPBE": [0.5, 0.3, 0.3]}}, "backward": {"rev-vdW-DF2_zero_point_change_to_the_top_eV": -0.06, "rev-vdW-DF2_prefactor_over_the_top_at_300_°C_per_s": "1.3e+13", "log10_rate_constant_per_s": {"rev-vdW-DF2": [2.3, 4.2, 5.6], "r²SCAN+rVV10": [1.3, 3.4, 4.9], "optB88-vdW": [1.9, 3.9, 5.3], "RPBE": [2.6, 4.5, 5.8], "range": [1.3, 1.1, 0.9], "range_without_RPBE": [1.0, 0.8, 0.7]}}}, "in_rev-vdW-DF2": {"apart": {"NHCH2CH2N*": "N to 2 Al and 1 Ni; N to 1 Al and 1 Ni", "H*": "H to 1 Al and 2 Ni", "NCH2CH2N*": "N to 2 Al and 1 Ni (×2)"}, "along_the_path": {"before": {"eV_against_the_top_on_the_structures_mesh": -1.02, "parting_N8–H9_Å": 1.03, "bonded": "N to 2 Al and 1 Ni; N to 1 Al and 1 Ni"}, "top": {"eV_against_the_top_on_the_structures_mesh": 0.0, "parting_N8–H9_Å": 1.42, "bonded": "N to 2 Al and 1 Ni (×2); H to 1 Ni"}, "after": {"eV_against_the_top_on_the_structures_mesh": -1.06, "parting_N8–H9_Å": 3.23, "bonded": "N to 2 Al and 1 Ni (×2); H to 2 Ni"}}, "at_the_top": {"bonds_to_the_slab_Å": {"N1–Al(s)": [1.92, 1.92], "N1–Ni(s)": [1.97], "N8–Al(s)": [1.98, 2.02], "N8–Ni(s)": [2.02], "H9–Ni(s)": [1.73]}, "own_bonds_Å": {"N1–C2": 1.48, "C2–H3": 1.11, "C2–H4": 1.1, "C2–C5": 1.54, "C5–H6": 1.1, "C5–H7": 1.1, "C5–N8": 1.49}, "bader_charge_e": -2.42, "bader_charges_e": {"N1": -1.64, "C2": 0.34, "H3": -0.01, "H4": 0.01, "C5": 0.31, "H6": 0.02, "H7": 0.0, "N8": -1.48, "H9": 0.03}, "work_function_eV": {"clean": 4.89, "with_it": 4.2}, "d_band_centre_of_the_bonded_atoms_when_clean_eV": -1.53, "largest_move_of_a_slab_atom_Å": 0.16, "wavenumbers_cm-1": "1250i 140 200 219 329 370 392 435 465 597 703 850 875 980 1023 1056 1104 1200 1206 1305 1328 1422 1428 2887 2902 2934 2956", "structure_Å": "N1 0.00 0.00 1.14; C2 0.71 -0.19 2.42; H3 1.42 0.65 2.56; H4 0.00 -0.18 3.27; C5 1.51 -1.51 2.47; H6 2.23 -1.48 3.30; H7 0.82 -2.35 2.63; N8 2.23 -1.72 1.18; H9 3.40 -2.52 1.07; Al(s) -1.45 -0.79 0.15; Al(s) 0.18 1.57 0.06; Ni(s) 1.11 -0.84 -0.25; Al(s) 3.58 -0.75 0.05; Al(s) 1.83 -3.23 -0.04; Ni(s) 4.42 -3.18 -0.16"}}, "run_times": ["a search for a fragment's poses with the learned potential PET-MAD (73 atoms): 352 s on 16 vCPUs (AMD EPYC).", "a search for a step's saddles with the learned potential PET-MAD (73 atoms): 803 s on 16 vCPUs (Intel Xeon).", "rev-vdW-DF2 search for a saddle and its ends in our DFT code, with the learned potential PET-MAD choosing the steps (73 atoms): 779 s on 16 vCPUs (Intel Xeon).", "rev-vdW-DF2 relaxation of a slab in our DFT code (64 atoms): 23 s on 16 vCPUs (AMD EPYC).", "rev-vdW-DF2 single point on a slab in our DFT code, with a search for lower electronic states, 3 runs (64 to 73 atoms): 11 to 154 s each on 16 vCPUs (AMD EPYC).", "r²SCAN+rVV10 single point on a slab in our DFT code, with a search for lower electronic states, 2 runs (64 to 73 atoms): 71 to 84 s each on 16 vCPUs (AMD EPYC).", "optB88-vdW single point on a slab in our DFT code, with a search for lower electronic states, 2 runs (64 to 73 atoms): 18 to 35 s each on 16 vCPUs (AMD EPYC).", "RPBE single point on a slab in our DFT code, with a search for lower electronic states, 2 runs (64 to 73 atoms): 17 to 25 s each on 16 vCPUs (AMD EPYC).", "searches for saddles and their ends with a learned potential, and not DFT (73 atoms): 15 s on one shared H100.", "rev-vdW-DF2 force constants of an adsorbate by finite differences in our DFT code, 2 runs (73 atoms): 304 to 405 s each on 16 vCPUs (AMD EPYC, Intel Xeon)."]}